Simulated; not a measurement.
{"material": "amorphous Fe₆₇P₁₈B₁₅", "nominal_atomic_percent": {"B": 15.0, "Fe": 67.0, "P": 18.0}, "how_its_cells_were_made": "The learned potential PET-OMat-S 1.0 cooled 4 melts of about 100 atoms (starting temperature 2200 to 2400 K) at 61 to 66 K/ps, with its pressure corrected to DFT's, to 45% of their starting temperature, and then to 300 K in a few ps. VASP, in r²SCAN at one k-point, with collinear spin from a ferromagnetic start, then relaxed each glass's atoms and volume at 0 K. So fast a quench leaves more disorder than a real glass has, and the composition may really crystallise or unmix.", "cell": "Number 1 of 4. One cell's values scatter about the glass's.", "atoms_in_the_cell": {"B": 15, "Fe": 65, "P": 17}, "structure": {"method": "A learned potential's quench, relaxed in r²SCAN by VASP.", "cubic_cell_side_angstrom": 10.135, "positions_angstrom": {"B": [[8.04, 4.22, 2.28], [2.77, 0.71, 2.6], [1.61, 6.16, 8.04], [3.8, 1.19, 6.63], [6.61, 2.3, 9.5], [5.43, 7.5, 7.15], [0.0, 6.12, 7.41], [5.24, 2.58, 2.83], [3.52, 2.23, 2.13], [1.74, 8.08, 5.41], [8.81, 7.31, 7.46], [7.18, 3.11, 3.47], [1.6, 7.44, 9.3], [9.4, 3.68, 9.07], [6.89, 10.09, 2.23]], "Fe": [[4.86, 0.56, 2.06], [9.57, 5.74, 2.09], [8.29, 9.14, 3.67], [0.85, 2.31, 9.22], [2.58, 3.7, 0.58], [7.2, 0.78, 7.83], [9.51, 3.56, 3.68], [0.61, 9.52, 9.95], [3.34, 6.67, 0.21], [5.48, 3.87, 8.46], [7.16, 2.13, 1.65], [8.69, 9.99, 1.31], [4.77, 5.56, 6.61], [5.55, 8.63, 3.38], [0.8, 9.89, 2.65], [7.28, 6.71, 2.23], [2.65, 9.64, 6.42], [0.32, 9.73, 5.21], [9.43, 7.5, 9.49], [1.62, 3.74, 4.92], [7.09, 6.55, 6.45], [4.09, 7.69, 5.44], [7.4, 4.23, 0.21], [1.0, 4.11, 7.55], [5.86, 8.35, 0.84], [2.7, 9.26, 8.94], [0.74, 7.63, 3.66], [8.4, 5.46, 8.42], [5.98, 4.5, 2.27], [4.85, 9.44, 7.61], [1.7, 6.09, 5.9], [0.88, 8.04, 7.39], [2.67, 1.1, 0.51], [2.83, 9.34, 3.97], [3.68, 3.37, 6.57], [3.15, 8.88, 1.62], [0.62, 5.29, 9.74], [8.8, 1.33, 3.41], [4.99, 2.68, 0.69], [3.52, 4.18, 2.85], [6.51, 0.4, 0.11], [7.65, 5.09, 4.23], [1.23, 7.47, 1.16], [1.49, 2.45, 2.58], [5.49, 6.3, 8.85], [9.19, 4.66, 6.18], [5.33, 6.1, 4.05], [4.84, 1.54, 8.53], [7.79, 2.71, 5.42], [1.79, 1.88, 6.54], [9.04, 9.41, 7.28], [5.42, 3.64, 4.65], [7.09, 8.11, 8.34], [3.33, 7.31, 7.76], [2.96, 6.85, 3.23], [9.78, 3.57, 1.14], [5.72, 1.72, 6.25], [9.39, 7.34, 5.52], [3.2, 4.97, 8.54], [6.61, 9.04, 5.94], [7.7, 3.15, 7.95], [8.66, 1.82, 9.77], [9.56, 1.96, 7.14], [3.65, 1.84, 4.34], [6.34, 1.06, 3.96]], "P": [[7.26, 7.36, 4.44], [0.27, 1.35, 1.07], [4.88, 6.75, 1.99], [4.46, 9.91, 10.01], [3.45, 5.12, 4.88], [9.36, 8.01, 1.99], [0.1, 5.55, 4.31], [1.65, 5.32, 1.79], [7.35, 6.63, 10.12], [6.69, 4.4, 6.45], [2.93, 2.71, 8.63], [8.17, 0.51, 5.57], [8.32, 9.62, 9.37], [4.76, 4.84, 0.33], [0.66, 1.76, 4.51], [0.93, 0.21, 7.77], [4.66, 10.02, 5.16]]}}, "density": {"method": "The volume that VASP's r²SCAN gave after the learned potential's quench.", "known_error": "Against 31 measured amorphous metals it was 3% high on average, and its root-mean-square error in a change was 9%.", "g_per_cm3": 6.89}}